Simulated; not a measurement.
{"series": "On fluorinated rutile SnO₂(110), with 9.3 F per nm², one Sn atom takes 4 of an anionic ligand in exchange for the surface's halide", "what_changes": "the ligand", "about": "These values are gathered from the members' own records, and the series may have further members that aren't given here. A pair of members is compared in the methods that have both. The methods disagree on it if two put it in opposite orders, each by more than any stated margin, and it's otherwise too close to tell if one is within that margin. Signs are counted likewise. A percentage is null where the mean size is within the margin. Agreement between methods doesn't show that they're right.", "quantities": [{"quantity": "the energy to take up the last ligand from its acid, in eV", "methods_and_checks": ["A model of a step in thermal atomic layer etching. Materials and reagents are varied systematically, so this pair needn't be a known or workable etch. Each value is the energy of its equation's right side less the left, so a large positive one is a very unfavourable step. What isn't in square brackets is a gas. Each gas is the one written molecule, though some would condense or form dimers, as those of Al and Ga do strongly. Plane-wave PAW DFT, with no zero-point terms. Learned potentials proposed the structures, r²SCAN+rVV10 converged them, and any other method is a single point on those. RPBE has no dispersion term, so can put a state that dispersion binds, as it does a large adsorbed molecule, far too high. This sort missed our check against the temperatures at which chlorosilanes and TiCl₄ begin to etch fluoride powders, which tests only an order. Over 17 cases, the energy of an atom's whole removal from one flat face in r²SCAN+rVV10 put 28 of 38 like pairs (74%) in the measured order, where the mark was 75% and chance gives 50%. Those cases rest on seven slabs, and no other ligand or sort of surface was tested. With two or more ligands on the atom, one search alone can miss a far lower form. "], "members": [{"member": "Br", "note": "One of its states wasn't found as a sound minimum, though it may have one."}, {"member": "CF₃COO", "note": "[Sn with 3 CF₃COO] + CF₃COOH → [Sn with 4 CF₃COO] + HF. With 4 CF₃COO, 2 of the surface's own O have changed site. That state's energy includes this, on which the methods can differ much. With 4 CF₃COO, the Sn atom has moved 5.9 Å from its site, and is already partly removed. By a learned potential, the surface with 4 CF₃COO on its Sn atom and 4 F fewer is metastable by about 1.7 eV. Its own record lists a doubt.", "r²SCAN+rVV10": 0.66, "HSE06-D3(BJ)": 0.56, "rev-vdW-DF2": 0.75, "RPBE": 0.69}, {"member": "CH₃", "note": "[Sn with 3 CH₃] + CH₄ → [Sn with 4 CH₃] + HF. With 3 CH₃, 2 of the surface's own O have changed site. That state's energy includes this, on which the methods can differ much. With 3 CH₃, the Sn atom has moved 5.4 Å from its site, and is already partly removed. On the surface SnC₄H₁₂ is held as a cation, with a Bader charge of +0.4. With 4 CH₃, 2 of the surface's own O have changed site. That state's energy includes this, on which the methods can differ much. With 4 CH₃, the Sn atom has moved 7.4 Å from its site, and is already partly removed. By a learned potential, the surface with 3 CH₃ on its Sn atom and 3 F fewer is metastable by about 2.6 eV. Its own record lists a doubt.", "r²SCAN+rVV10": 2.28, "HSE06-D3(BJ)": 2.09, "rev-vdW-DF2": 1.98, "RPBE": 1.83, "ωB97M-V": 2.29}, {"member": "Cl", "note": "[Sn with 3 Cl] + HCl → [Sn with 4 Cl] + HF. With 3 Cl, 1 of the surface's own O has changed site. That state's energy includes this, on which the methods can differ much. With 3 Cl, the Sn atom has moved 2.7 Å from its site, and is already partly removed. With 4 Cl, the Sn atom has moved 3.1 Å from its site, and is already partly removed. By a learned potential, the surface with 4 Cl on its Sn atom and 4 F fewer is metastable by about 3.6 eV. Its own record lists a doubt.", "r²SCAN+rVV10": 0.89, "HSE06-D3(BJ)": 0.7, "rev-vdW-DF2": 0.69, "RPBE": 0.74, "ωB97M-V": 0.86}, {"member": "C₂H₅", "note": "[Sn with 3 C₂H₅] + C₂H₆ → [Sn with 4 C₂H₅] + HF. With 3 C₂H₅, 2 of the surface's own O have changed site. That state's energy includes this, on which the methods can differ much. With 3 C₂H₅, the Sn atom has moved 5.2 Å from its site, and is already partly removed. On the surface SnC₈H₂₀ is held as a cation, with a Bader charge of +0.5. With 4 C₂H₅, the Sn atom has moved 6.8 Å from its site, and is already partly removed. By a learned potential, the surface with 3 C₂H₅ on its Sn atom and 3 F fewer is metastable by about 2.2 eV. Its own record lists a doubt.", "r²SCAN+rVV10": 2.35, "HSE06-D3(BJ)": 2.27, "rev-vdW-DF2": 2.0, "RPBE": 2.05, "ωB97M-V": 2.32}, {"member": "H", "note": "[Sn with 3 H] + H₂ → [Sn with 4 H] + HF. With 3 H, 2 of the surface's own O have changed site. That state's energy includes this, on which the methods can differ much. With 3 H, the Sn atom has moved 5.9 Å from its site, and is already partly removed. With 4 H, the Sn atom has moved 7.2 Å from its site, and is already partly removed. By a learned potential, the surface with 3 H on its Sn atom and 3 F fewer is metastable by about 4.8 eV. Its own record lists a doubt.", "r²SCAN+rVV10": 1.44, "HSE06-D3(BJ)": 1.27, "rev-vdW-DF2": 1.18, "RPBE": 0.9, "ωB97M-V": 1.45}, {"member": "HCOO", "note": "[Sn with 3 HCOO] + HCOOH → [Sn with 4 HCOO] + HF. With 4 HCOO, 2 of the surface's own O have changed site. That state's energy includes this, on which the methods can differ much. With 4 HCOO, the Sn atom has moved 6.0 Å from its site, and is already partly removed. By a learned potential, the surface with 4 HCOO on its Sn atom and 4 F fewer is metastable by about 4.0 eV. Its own record lists a doubt.", "r²SCAN+rVV10": 0.7, "HSE06-D3(BJ)": 0.45, "rev-vdW-DF2": 0.61, "RPBE": 0.09, "ωB97M-V": 0.58}, {"member": "I", "note": "One of its states wasn't found as a sound minimum, though it may have one."}, {"member": "NH₂", "note": "[Sn with 3 NH₂] + NH₃ → [Sn with 4 NH₂] + HF. With 3 NH₂, 2 of the surface's own O have changed site. That state's energy includes this, on which the methods can differ much. With 3 NH₂, the Sn atom has moved 4.8 Å from its site, and is already partly removed. On the surface SnN₄H₈ is held as a cation, with a Bader charge of +0.4. With 4 NH₂, 1 of the surface's own O has changed site. That state's energy includes this, on which the methods can differ much. With 4 NH₂, the Sn atom has moved 5.7 Å from its site, and is already partly removed. By a learned potential, the surface with 3 NH₂ on its Sn atom and 3 F fewer is metastable by about 3.1 eV. Its own record lists a doubt.", "r²SCAN+rVV10": 0.78, "HSE06-D3(BJ)": 0.64, "rev-vdW-DF2": 0.57, "RPBE": 0.66, "ωB97M-V": 0.72}, {"member": "NMe₂", "note": "One of its states wasn't found as a sound minimum, though it may have one."}, {"member": "OCH₃", "note": "[Sn with 3 OCH₃] + CH₃OH → [Sn with 4 OCH₃] + HF. With 3 OCH₃, 2 of the surface's own O have changed site. That state's energy includes this, on which the methods can differ much. With 3 OCH₃, the Sn atom has moved 2.5 Å from its site, and is already partly removed. With 4 OCH₃, 1 of the surface's own O has changed site. That state's energy includes this, on which the methods can differ much. By a learned potential, the surface with 4 OCH₃ on its Sn atom and 4 F fewer is metastable by about 3.1 eV. Its own record lists a doubt.", "r²SCAN+rVV10": 0.51, "HSE06-D3(BJ)": 0.62, "rev-vdW-DF2": 0.38, "RPBE": 1.14, "ωB97M-V": 0.48}, {"member": "OiPr", "note": "[Sn with 3 OiPr] + iPrOH → [Sn with 4 OiPr] + HF. With 3 OiPr, 2 of the surface's own O have changed site. That state's energy includes this, on which the methods can differ much. With 3 OiPr, the Sn atom has moved 2.6 Å from its site, and is already partly removed. With 4 OiPr, 1 of the surface's own O has changed site. That state's energy includes this, on which the methods can differ much. With 4 OiPr, the Sn atom has moved 2.6 Å from its site, and is already partly removed. OiPr is isopropoxide. By a learned potential, the surface with 4 OiPr on its Sn atom and 4 F fewer is metastable by about 3.9 eV. Its own record lists a doubt.", "r²SCAN+rVV10": 1.18, "HSE06-D3(BJ)": 1.23, "rev-vdW-DF2": 1.1, "RPBE": 2.31}, {"member": "SCH₃", "note": "[Sn with 3 SCH₃] + CH₃SH → [Sn with 4 SCH₃] + HF. With 3 SCH₃, 2 of the surface's own O have changed site. That state's energy includes this, on which the methods can differ much. On the surface SnC₄H₁₂S₄ is held as a cation, with a Bader charge of +0.5. With 4 SCH₃, 1 of the surface's own O has changed site. That state's energy includes this, on which the methods can differ much. With 4 SCH₃, the Sn atom has moved 5.9 Å from its site, and is already partly removed. By a learned potential, the surface with 4 SCH₃ on its Sn atom and 4 F fewer is metastable by about 2.8 eV. Its own record lists a doubt.", "r²SCAN+rVV10": 1.26, "HSE06-D3(BJ)": 0.93, "rev-vdW-DF2": 0.93, "RPBE": 0.48}, {"member": "acac", "note": "[Sn with 3 acac] + Hacac → [Sn with 4 acac] + HF. With 3 acac, 2 of the surface's own O have changed site. That state's energy includes this, on which the methods can differ much. With 3 acac, the Sn atom has moved 6.3 Å from its site, and is already partly removed. With 4 acac, 2 of the surface's own O have changed site. That state's energy includes this, on which the methods can differ much. With 4 acac, the Sn atom has moved 6.3 Å from its site, and is already partly removed. acac is acetylacetonate. By a learned potential, the surface with 3 acac on its Sn atom and 3 F fewer is metastable by about 0.4 eV. Its own record lists a doubt.", "r²SCAN+rVV10": 0.87, "HSE06-D3(BJ)": 0.77, "rev-vdW-DF2": 0.95}, {"member": "hfac", "note": "[Sn with 3 hfac] + Hhfac → [Sn with 4 hfac] + HF. With 3 hfac, 2 of the surface's own O have changed site. That state's energy includes this, on which the methods can differ much. With 3 hfac, the Sn atom has moved 6.3 Å from its site, and is already partly removed. With 4 hfac, 2 of the surface's own O have changed site. That state's energy includes this, on which the methods can differ much. With 4 hfac, the Sn atom has moved 5.6 Å from its site, and is already partly removed. hfac is hexafluoroacetylacetonate. By a learned potential, the surface with 3 hfac on its Sn atom and 3 F fewer is metastable by about 1.4 eV. Its own record lists a doubt.", "r²SCAN+rVV10": 1.0, "HSE06-D3(BJ)": 1.5, "rev-vdW-DF2": 1.15, "RPBE": 3.0, "ωB97M-V": 1.03}, {"member": "tfac", "note": "[Sn with 3 tfac] + Htfac → [Sn with 4 tfac] + HF. With 3 tfac, 2 of the surface's own O have changed site. That state's energy includes this, on which the methods can differ much. With 3 tfac, the Sn atom has moved 6.3 Å from its site, and is already partly removed. With 4 tfac, 2 of the surface's own O have changed site. That state's energy includes this, on which the methods can differ much. With 4 tfac, the Sn atom has moved 5.7 Å from its site, and is already partly removed. tfac is trifluoroacetylacetonate. By a learned potential, the surface with 4 tfac on its Sn atom and 4 F fewer is metastable by about 0.2 eV. Its own record lists a doubt.", "r²SCAN+rVV10": 0.56, "HSE06-D3(BJ)": 0.7, "rev-vdW-DF2": 0.66, "ωB97M-V": 0.4}]}, {"quantity": "the energy for the atom to leave with its ligands, in eV", "methods_and_checks": ["A model of a step in thermal atomic layer etching. Materials and reagents are varied systematically, so this pair needn't be a known or workable etch. Each value is the energy of its equation's right side less the left, so a large positive one is a very unfavourable step. What isn't in square brackets is a gas. Each gas is the one written molecule, though some would condense or form dimers, as those of Al and Ga do strongly. Plane-wave PAW DFT, with no zero-point terms. Learned potentials proposed the structures, r²SCAN+rVV10 converged them, and any other method is a single point on those. RPBE has no dispersion term, so can put a state that dispersion binds, as it does a large adsorbed molecule, far too high. This sort missed our check against the temperatures at which chlorosilanes and TiCl₄ begin to etch fluoride powders, which tests only an order. Over 17 cases, the energy of an atom's whole removal from one flat face in r²SCAN+rVV10 put 28 of 38 like pairs (74%) in the measured order, where the mark was 75% and chance gives 50%. Those cases rest on seven slabs, and no other ligand or sort of surface was tested. With two or more ligands on the atom, one search alone can miss a far lower form. "], "members": [{"member": "Br", "note": "One of its states wasn't found as a sound minimum, though it may have one."}, {"member": "CF₃COO", "note": "[Sn with 4 CF₃COO] → [vacancy] + Sn(CF₃COO)₄. With 4 CF₃COO, 2 of the surface's own O have changed site. That state's energy includes this, on which the methods can differ much. With 4 CF₃COO, the Sn atom has moved 5.9 Å from its site, and is already partly removed. By a learned potential, the surface with 4 CF₃COO on its Sn atom and 4 F fewer is metastable by about 1.7 eV. Its own record lists a doubt.", "r²SCAN+rVV10": 4.09, "HSE06-D3(BJ)": 3.97, "rev-vdW-DF2": 3.0, "RPBE": 0.36, "ωB97M-V": 4.34}, {"member": "CH₃", "note": "[Sn with 4 CH₃] → [vacancy] + Sn(CH₃)₄. On the surface SnC₄H₁₂ is held as a cation, with a Bader charge of +0.4. With 4 CH₃, 2 of the surface's own O have changed site. That state's energy includes this, on which the methods can differ much. With 4 CH₃, the Sn atom has moved 7.4 Å from its site, and is already partly removed. By a learned potential, the surface with 4 CH₃ on its Sn atom and 4 F fewer is metastable by about 1.8 eV. Its own record lists a doubt.", "r²SCAN+rVV10": 1.43, "HSE06-D3(BJ)": 1.53, "rev-vdW-DF2": 1.23, "RPBE": 0.21, "ωB97M-V": 1.4}, {"member": "Cl", "note": "[Sn with 4 Cl] → [vacancy] + SnCl₄. With 4 Cl, the Sn atom has moved 3.1 Å from its site, and is already partly removed. By a learned potential, the surface with 4 Cl on its Sn atom and 4 F fewer is metastable by about 3.6 eV. Its own record lists a doubt.", "r²SCAN+rVV10": 1.53, "HSE06-D3(BJ)": 1.64, "rev-vdW-DF2": 1.11, "RPBE": -0.46, "ωB97M-V": 1.56}, {"member": "C₂H₅", "note": "[Sn with 4 C₂H₅] → [vacancy] + Sn(C₂H₅)₄. On the surface SnC₈H₂₀ is held as a cation, with a Bader charge of +0.5. With 4 C₂H₅, the Sn atom has moved 6.8 Å from its site, and is already partly removed. By a learned potential, the surface with 4 C₂H₅ on its Sn atom and 4 F fewer is metastable by about 0.3 eV. Its own record lists a doubt.", "r²SCAN+rVV10": 1.65, "HSE06-D3(BJ)": 1.67, "rev-vdW-DF2": 1.44, "RPBE": -0.06, "ωB97M-V": 1.64}, {"member": "H", "note": "[Sn with 4 H] → [vacancy] + SnH₄. With 4 H, the Sn atom has moved 7.2 Å from its site, and is already partly removed. By a learned potential, the surface with 4 H on its Sn atom and 4 F fewer is metastable by about 4.7 eV. Its own record lists a doubt.", "r²SCAN+rVV10": 1.13, "HSE06-D3(BJ)": 1.18, "rev-vdW-DF2": 0.99, "RPBE": 0.44, "ωB97M-V": 1.11}, {"member": "HCOO", "note": "[Sn with 4 HCOO] → [vacancy] + Sn(HCOO)₄. With 4 HCOO, 2 of the surface's own O have changed site. That state's energy includes this, on which the methods can differ much. With 4 HCOO, the Sn atom has moved 6.0 Å from its site, and is already partly removed. By a learned potential, the surface with 4 HCOO on its Sn atom and 4 F fewer is metastable by about 4.0 eV. Its own record lists a doubt.", "r²SCAN+rVV10": 3.65, "HSE06-D3(BJ)": 3.72, "rev-vdW-DF2": 2.72, "RPBE": 0.69, "ωB97M-V": 3.92}, {"member": "I", "note": "One of its states wasn't found as a sound minimum, though it may have one."}, {"member": "NH₂", "note": "[Sn with 4 NH₂] → [vacancy] + Sn(NH₂)₄. On the surface SnN₄H₈ is held as a cation, with a Bader charge of +0.4. With 4 NH₂, 1 of the surface's own O has changed site. That state's energy includes this, on which the methods can differ much. With 4 NH₂, the Sn atom has moved 5.7 Å from its site, and is already partly removed. By a learned potential, the surface with 4 NH₂ on its Sn atom and 4 F fewer is metastable by about 2.8 eV. Its own record lists a doubt.", "r²SCAN+rVV10": 4.04, "HSE06-D3(BJ)": 4.12, "rev-vdW-DF2": 3.62, "RPBE": 2.19, "ωB97M-V": 4.1}, {"member": "NMe₂", "note": "One of its states wasn't found as a sound minimum, though it may have one."}, {"member": "OCH₃", "note": "[Sn with 4 OCH₃] → [vacancy] + Sn(OCH₃)₄. With 4 OCH₃, 1 of the surface's own O has changed site. That state's energy includes this, on which the methods can differ much. By a learned potential, the surface with 4 OCH₃ on its Sn atom and 4 F fewer is metastable by about 3.1 eV. Its own record lists a doubt.", "r²SCAN+rVV10": 3.78, "HSE06-D3(BJ)": 3.57, "rev-vdW-DF2": 3.11, "RPBE": 0.56, "ωB97M-V": 3.82}, {"member": "OiPr", "note": "[Sn with 4 OiPr] → [vacancy] + Sn(OiPr)₄. With 4 OiPr, 1 of the surface's own O has changed site. That state's energy includes this, on which the methods can differ much. With 4 OiPr, the Sn atom has moved 2.6 Å from its site, and is already partly removed. By a learned potential, the surface with 4 OiPr on its Sn atom and 4 F fewer is metastable by about 3.9 eV. Its own record lists a doubt.", "r²SCAN+rVV10": 3.35, "HSE06-D3(BJ)": 3.26, "rev-vdW-DF2": 2.6, "RPBE": -0.88, "ωB97M-V": 3.49}, {"member": "SCH₃", "note": "[Sn with 4 SCH₃] → [vacancy] + Sn(SCH₃)₄. On the surface SnC₄H₁₂S₄ is held as a cation, with a Bader charge of +0.5. With 4 SCH₃, 1 of the surface's own O has changed site. That state's energy includes this, on which the methods can differ much. With 4 SCH₃, the Sn atom has moved 5.9 Å from its site, and is already partly removed. By a learned potential, the surface with 4 SCH₃ on its Sn atom and 4 F fewer is metastable by about 2.8 eV. Its own record lists a doubt.", "r²SCAN+rVV10": 2.84, "HSE06-D3(BJ)": 3.05, "rev-vdW-DF2": 2.53, "RPBE": 0.62, "ωB97M-V": 2.82}, {"member": "acac", "note": "[Sn with 4 acac] → [vacancy] + Sn(acac)₄. With 4 acac, 2 of the surface's own O have changed site. That state's energy includes this, on which the methods can differ much. With 4 acac, the Sn atom has moved 6.3 Å from its site, and is already partly removed. Its own record lists a doubt.", "r²SCAN+rVV10": 4.55, "HSE06-D3(BJ)": 4.79, "rev-vdW-DF2": 3.52}, {"member": "hfac", "note": "[Sn with 4 hfac] → [vacancy] + Sn(hfac)₄. With 4 hfac, 2 of the surface's own O have changed site. That state's energy includes this, on which the methods can differ much. With 4 hfac, the Sn atom has moved 5.6 Å from its site, and is already partly removed. By a learned potential, the surface with 4 hfac on its Sn atom and 4 F fewer is metastable by about 0.6 eV. Its own record lists a doubt.", "r²SCAN+rVV10": 3.29, "HSE06-D3(BJ)": 2.49, "rev-vdW-DF2": 1.94, "ωB97M-V": 3.44}, {"member": "tfac", "note": "[Sn with 4 tfac] → [vacancy] + Sn(tfac)₄. With 4 tfac, 2 of the surface's own O have changed site. That state's energy includes this, on which the methods can differ much. With 4 tfac, the Sn atom has moved 5.7 Å from its site, and is already partly removed. By a learned potential, the surface with 4 tfac on its Sn atom and 4 F fewer is metastable by about 0.2 eV. Its own record lists a doubt.", "r²SCAN+rVV10": 4.39, "HSE06-D3(BJ)": 4.3, "rev-vdW-DF2": 3.27, "RPBE": -0.9, "ωB97M-V": 4.77}]}, {"quantity": "the energy of the whole removal from this site, in eV", "methods_and_checks": ["A model of a step in thermal atomic layer etching. Materials and reagents are varied systematically, so this pair needn't be a known or workable etch. Each value is the energy of its equation's right side less the left, so a large positive one is a very unfavourable step. What isn't in square brackets is a gas. Each gas is the one written molecule, though some would condense or form dimers, as those of Al and Ga do strongly. Plane-wave PAW DFT, with no zero-point terms. Learned potentials proposed the structures, r²SCAN+rVV10 converged them, and any other method is a single point on those. RPBE has no dispersion term, so can put a state that dispersion binds, as it does a large adsorbed molecule, far too high. This sort missed our check against the temperatures at which chlorosilanes and TiCl₄ begin to etch fluoride powders, which tests only an order. Over 17 cases, the energy of an atom's whole removal from one flat face in r²SCAN+rVV10 put 28 of 38 like pairs (74%) in the measured order, where the mark was 75% and chance gives 50%. Those cases rest on seven slabs, and no other ligand or sort of surface was tested. With two or more ligands on the atom, one search alone can miss a far lower form. "], "members": [{"member": "Br", "note": "[surface] + 4 HBr → [vacancy] + SnBr₄ + 4 HF. Its own record lists a doubt.", "r²SCAN+rVV10": 3.8, "HSE06-D3(BJ)": 3.11, "rev-vdW-DF2": 2.51, "RPBE": 0.61, "ωB97M-V": 3.74}, {"member": "CF₃COO", "note": "[surface] + 4 CF₃COOH → [vacancy] + Sn(CF₃COO)₄ + 4 HF. Its own record lists a doubt.", "r²SCAN+rVV10": 5.61, "HSE06-D3(BJ)": 5.64, "rev-vdW-DF2": 4.52, "RPBE": 3.27, "ωB97M-V": 5.8}, {"member": "CH₃", "note": "[surface] + 4 CH₄ → [vacancy] + Sn(CH₃)₄ + 4 HF. Its own record lists a doubt.", "r²SCAN+rVV10": 9.3, "HSE06-D3(BJ)": 8.44, "rev-vdW-DF2": 7.72, "RPBE": 5.83, "ωB97M-V": 8.91}, {"member": "Cl", "note": "[surface] + 4 HCl → [vacancy] + SnCl₄ + 4 HF. Its own record lists a doubt.", "r²SCAN+rVV10": 4.5, "HSE06-D3(BJ)": 3.9, "rev-vdW-DF2": 3.21, "RPBE": 1.31, "ωB97M-V": 4.41}, {"member": "C₂H₅", "note": "[surface] + 4 C₂H₆ → [vacancy] + Sn(C₂H₅)₄ + 4 HF. Its own record lists a doubt.", "r²SCAN+rVV10": 9.44, "HSE06-D3(BJ)": 8.62, "rev-vdW-DF2": 7.83, "RPBE": 6.23, "ωB97M-V": 9.08}, {"member": "H", "note": "[surface] + 4 H₂ → [vacancy] + SnH₄ + 4 HF. Its own record lists a doubt.", "r²SCAN+rVV10": 7.51, "HSE06-D3(BJ)": 6.54, "rev-vdW-DF2": 6.08, "RPBE": 3.87, "ωB97M-V": 7.08}, {"member": "HCOO", "note": "[surface] + 4 HCOOH → [vacancy] + Sn(HCOO)₄ + 4 HF. Its own record lists a doubt.", "r²SCAN+rVV10": 5.39, "HSE06-D3(BJ)": 5.44, "rev-vdW-DF2": 4.31, "RPBE": 3.05, "ωB97M-V": 5.58}, {"member": "I", "note": "[surface] + 4 HI → [vacancy] + SnI₄ + 4 HF. Its own record lists a doubt.", "r²SCAN+rVV10": 3.43, "HSE06-D3(BJ)": 2.6, "rev-vdW-DF2": 2.14, "RPBE": 0.24, "ωB97M-V": 3.39}, {"member": "NH₂", "note": "[surface] + 4 NH₃ → [vacancy] + Sn(NH₂)₄ + 4 HF. Its own record lists a doubt.", "r²SCAN+rVV10": 8.23, "HSE06-D3(BJ)": 7.64, "rev-vdW-DF2": 6.77, "RPBE": 4.96, "ωB97M-V": 8.02}, {"member": "NMe₂", "note": "[surface] + 4 HNMe₂ → [vacancy] + Sn(NMe₂)₄ + 4 HF. Its own record lists a doubt.", "r²SCAN+rVV10": 8.34, "HSE06-D3(BJ)": 7.76, "rev-vdW-DF2": 6.82, "RPBE": 5.62, "ωB97M-V": 8.12}, {"member": "OCH₃", "note": "[surface] + 4 CH₃OH → [vacancy] + Sn(OCH₃)₄ + 4 HF. Its own record lists a doubt.", "r²SCAN+rVV10": 7.21, "HSE06-D3(BJ)": 6.87, "rev-vdW-DF2": 5.8, "RPBE": 4.14, "ωB97M-V": 7.17}, {"member": "OiPr", "note": "[surface] + 4 iPrOH → [vacancy] + Sn(OiPr)₄ + 4 HF. Its own record lists a doubt.", "r²SCAN+rVV10": 6.95, "HSE06-D3(BJ)": 6.61, "rev-vdW-DF2": 5.57, "RPBE": 4.26, "ωB97M-V": 6.89}, {"member": "SCH₃", "note": "[surface] + 4 CH₃SH → [vacancy] + Sn(SCH₃)₄ + 4 HF. Its own record lists a doubt.", "r²SCAN+rVV10": 5.39, "HSE06-D3(BJ)": 4.64, "rev-vdW-DF2": 3.96, "RPBE": 2.37, "ωB97M-V": 5.34}, {"member": "acac", "note": "[surface] + 4 Hacac → [vacancy] + Sn(acac)₄ + 4 HF. Its own record lists a doubt.", "r²SCAN+rVV10": 6.19, "HSE06-D3(BJ)": 6.22, "rev-vdW-DF2": 5.28, "RPBE": 4.82, "ωB97M-V": 6.04}, {"member": "hfac", "note": "[surface] + 4 Hhfac → [vacancy] + Sn(hfac)₄ + 4 HF. Its own record lists a doubt.", "r²SCAN+rVV10": 5.51, "HSE06-D3(BJ)": 5.64, "rev-vdW-DF2": 4.65, "RPBE": 4.24, "ωB97M-V": 5.52}, {"member": "tfac", "note": "[surface] + 4 Htfac → [vacancy] + Sn(tfac)₄ + 4 HF. Its own record lists a doubt.", "r²SCAN+rVV10": 5.81, "HSE06-D3(BJ)": 5.88, "rev-vdW-DF2": 4.93, "RPBE": 4.47, "ωB97M-V": 5.69}], "agreement": {"margin": 0.03, "all methods but RPBE": {"on_each_member's_sign": {"agree": 16, "disagree": 0}, "on_each_pair's_order": {"agree": 114, "disagree": 5, "too_close_to_tell": 1}}, "all methods": {"on_each_member's_sign": {"agree": 16, "disagree": 0}, "on_each_pair's_order": {"agree": 104, "disagree": 14, "too_close_to_tell": 2}}, "HSE06-D3(BJ) against r²SCAN+rVV10": {"on_each_member's_sign": {"agree": 16, "disagree": 0}, "on_each_pair's_order": {"agree": 116, "disagree": 2, "too_close_to_tell": 2}, "mean_difference": -0.441, "mean_absolute_difference_as_percent_of_the_mean_size": 7.5, "mean_absolute_difference_in_changes_between_members_as_percent_of_their_mean_size": 21.0}, "rev-vdW-DF2 against r²SCAN+rVV10": {"on_each_member's_sign": {"agree": 16, "disagree": 0}, "on_each_pair's_order": {"agree": 118, "disagree": 1, "too_close_to_tell": 1}, "mean_difference": -1.28, "mean_absolute_difference_as_percent_of_the_mean_size": 20.0, "mean_absolute_difference_in_changes_between_members_as_percent_of_their_mean_size": 13.2}, "ωB97M-V against r²SCAN+rVV10": {"on_each_member's_sign": {"agree": 16, "disagree": 0}, "on_each_pair's_order": {"agree": 116, "disagree": 3, "too_close_to_tell": 1}, "mean_difference": -0.114, "mean_absolute_difference_as_percent_of_the_mean_size": 2.5, "mean_absolute_difference_in_changes_between_members_as_percent_of_their_mean_size": 9.5}, "RPBE against r²SCAN+rVV10": {"on_each_member's_sign": {"agree": 16, "disagree": 0}, "on_each_pair's_order": {"agree": 106, "disagree": 12, "too_close_to_tell": 2}, "mean_difference": -2.71, "mean_absolute_difference_as_percent_of_the_mean_size": 42.2, "mean_absolute_difference_in_changes_between_members_as_percent_of_their_mean_size": 39.6}}}]}